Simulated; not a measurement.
{"formula": "NiSbTe", "space_group": "Pmn2_1", "property": "surface energy and work function", "of": {"face": "(0 1 0)", "terminations": ["Ni, with Te at 1.17 Å beneath it as cut", "Sb, with Sb at 0.25 Å beneath it as cut"]}, "method": {"name": "r²SCAN on a slab", "program": "dft", "known_error": "In our r²SCAN tests, work functions were 0.2 eV too low on average and up to 0.7 (37 faces of 16 crystals), and five elements' mean surface energies within 21% of measurement; compounds' are untested."}, "notes": ["The slab has no spin, so any moment that Ni would take up at the face is left out.", "The surface stress is rough: in our test on one face of a metal, it went from 0.8 to 1.9 N/m with the mesh and the thickness.", "The cut breaks 12.0 Ni–Sb (2.58 to 2.59 Å) and 4.0 Sb–Te (2.92 Å) bonds per nm², for the two new faces together.", "The slab's two sides differ, so its energy and stress are their means, and any pair of numbers is in the order of the terminations.", "The slab is bare and stoichiometric. A learned potential (PET-OMat) chose its cut and starting positions, from which r²SCAN relaxed it, with its middle held. A reconstruction may have been missed, and no other thickness was tried.", "The values leave out spin–orbit coupling."], "caution": "Some of these results are doubtful; see the notes after them.", "structure": {"cell": {"a": 3.943, "b": 5.297, "c": 6.327}, "sites": [["Ni", "2a", 0, 0.2482, 0], ["Sb", "2a", 0, 0.0239, 0.3614], ["Te", "2a", 0, 0.4684, 0.6355]], "relaxed_in": "r²SCAN", "starting_structure": "a calculated one from the Alexandria database", "slab": {"atoms": 18, "thickness_A": 15.9, "surface_cell": {"a": 3.94, "b": 6.33, "gamma": 90.0}}}, "values": {"mean_surface_energy_J_per_m2": 0.32, "work_function_eV": [4.61, 4.41], "mean_tensile_surface_stress_averaged_over_directions_N_per_m": -0.4, "outer_atoms_move_out_from_slab_middle_A": [{"Ni": -2.61}, {"Sb": 0.13}]}, "ground_state": {"method": "r²SCAN", "program": "dft", "energy_above_hull_meV_per_atom": 23, "magnetic_order": "none"}, "notes_on_the_results": {"notes": ["Relaxing forms new Ni–Sb bonds of 2.55 Å in place of severed ones.", "It moves Ni atoms by up to 2.6 Å, so the values are of a face that has rearranged, and may no longer end as it was cut.", "The atoms of so soft a crystal can stay where the learned potential left them, with forces under the limit, so the outer atoms' moves are unsure."]}, "run_times": {"this_property": ["The learned potential PET-OMat, first guess at the structure, which DFT may not use (6 atoms): 8 s on 4 vCPUs (AMD EPYC).", "The learned potential PET-OMat, screening and relaxations of candidate slabs, 3 runs (at most 112 atoms): from 27 s (1 face) to 3.5 min (14 faces) on 16 vCPUs (AMD EPYC), summing to 4.8 min.", "r²SCAN relaxation in a fixed cell, 4 runs (cell with vacuum, 5 steps): from 43 s (12 atoms, 70 k-points) to 2.1 min (48 atoms, 25 k-points) on 16 vCPUs (Intel Xeon), summing to 6.4 min.", "r²SCAN single point, 8 runs: from 22 s (6 atoms, 1,638 k-points) to 3.0 min (48 atoms, 49 k-points, cell with vacuum) on 16 vCPUs, summing to 7.8 min.", "Together these used 5.1 vCPU-hours.", "These runs were for 4 cuts of its faces together."]}}